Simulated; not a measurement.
{"formula": "Ag2Mo3Te3O16", "space_group": "C2", "property": "relaxed structure and formation energy", "method": {"name": "r²SCAN", "program": "dft", "known_error": "On oxides and halides in our tests, it missed measured formation enthalpies by 0.07 eV per atom and volumes by 1% on average. Its competing phases and elements may have used any of our builds. Put on one zero, their energies agreed within 0.13 meV per atom in nine of ten, but about one magnetic run in fifty ended in another state."}, "notes": ["The values with spin–orbit coupling rest on a further run, with no atom moved. All the others leave it out.", "The hull is built from a list of measured and predicted phases of these elements, in the same method. Most of those were relaxed by a learned potential and then loosely by DFT, which in a few left the potential's cell as it was.", "In our tests the cohesive energies of 22 transition metals missed by 0.4 eV per atom on average, and a compound carries its elements' errors in proportion.", "A label such as Ag1 counts that element's sites, in the structure's order.", "The formation energy is relative to fcc Ag, bcc Mo, trigonal Te and O₂ molecules.", "Our list of phases has no other structure of this formula, so none was compared.", "r²SCAN puts Cu's and Ag's filled d levels too high, so such a compound's gap is typically 0.8 to 1.5 eV too narrow, and can close."], "caution": "Some of these results are doubtful; see the notes after them.", "structure": {"cell": {"a": 10.342, "b": 11.291, "c": 7.426, "beta": 127.8}, "sites": [["Ag", "2a", 0, 0, 0], ["Ag", "2b", 0, 0.4382, 0.5], ["Mo", "2a", 0, 0.5311, 0], ["Mo", "4c", 0.2258, 0.6935, 0.4706], ["Te", "2b", 0, 0.942, 0.5], ["Te", "4c", 0.2256, 0.7764, 1.0007], ["O", "4c", 0.0297, 0.6843, 0.8385], ["O", "4c", 0.0547, 0.4366, 0.8721], ["O", "4c", 0.0649, 0.2036, 0.3521], ["O", "4c", 0.1077, 0.9186, 0.8387], ["O", "4c", 0.161, 0.8304, 0.5577], ["O", "4c", 0.1973, 0.5911, 0.6166], ["O", "4c", 0.2141, 0.5794, 0.2598], ["O", "4c", 0.2323, 0.8232, 0.246]], "relaxed_in": "r²SCAN", "before_relaxation": {"source": "a measured one from the Crystallography Open Database", "space_group": "C2", "cell": {"a": 10.31, "b": 11.296, "c": 7.398, "beta": 127.59}, "sites": [["Ag", "2a", 0, 0, 0], ["Ag", "2b", 0, 0.4249, 0.5], ["Mo", "2a", 0, 0.525, 0], ["Mo", "4c", 0.2266, 0.6868, 0.4696], ["Te", "2b", 0, 0.9339, 0.5], ["Te", "4c", 0.2223, 0.7692, 0.9979], ["O", "4c", 0.0268, 0.6775, 0.8367], ["O", "4c", 0.0532, 0.4295, 0.874], ["O", "4c", 0.067, 0.1981, 0.3496], ["O", "4c", 0.1045, 0.9103, 0.8395], ["O", "4c", 0.1619, 0.8249, 0.5615], ["O", "4c", 0.1907, 0.5859, 0.6076], ["O", "4c", 0.2163, 0.5752, 0.2564], ["O", "4c", 0.2264, 0.8153, 0.241]]}}, "values": {"formation_energy_eV_per_atom": -1.47, "energy_above_hull_meV_per_atom": 8, "cohesive_energy_eV_per_atom": 4.59, "band_gap_eV": 2.18, "gap_is_direct": false, "least_direct_gap_eV": 2.26, "density_g_per_cm3": 5.54, "volume_Å3_per_atom": 14.27, "magnetic_order": "none", "formation_energy_with_spin_orbit_eV_per_atom": -1.462, "band_gap_with_spin_orbit_eV": 2.12, "least_direct_gap_with_spin_orbit_eV": 2.19, "dimensions_of_bonding": 3, "is_polar": true, "nearest_neighbours_Å": {"Mo–O": 1.71, "Te–O": 1.86, "Ag–O": 2.27}, "neighbours": {"Ag1": "6 O (2 at 2.27, 2 at 2.78 and 2 at 2.83 Å, the nearest two 132° apart) [2 more O at 3.23 Å]", "Ag2": "6 O (2 at 2.39, 2 at 2.46 and 2 at 2.55 Å)", "Mo1": "6 O (2 at 1.74, 2 at 1.92 and 2 at 2.23 Å) [MoO₆ octahedron, uneven bonds, angles 72 to 104°]", "Mo2": "6 O (2 at 1.71 to 1.73 and 4 at 1.95 to 2.25 Å, the nearest two 101° apart) [MoO₆ octahedron, uneven bonds, angles 72 to 103°]", "Te1": "4 O (2 at 1.92 and 2 at 2.05 Å)", "Te2": "3 O (1 at 1.86, 1 at 1.91 and 1 at 1.93 Å) [TeO₃ trigonal pyramid]", "O1": "1 Te at 1.91 Å and 2 Mo at 2.20 and 2.23 Å", "O2": "1 Mo at 1.74 Å and 1 Ag at 2.46 Å (Mo–O–Ag 133°)", "O3": "1 Mo at 1.71 Å", "O4": "2 Te at 1.93 and 2.05 Å (122° apart) and 1 Ag at 2.27 Å", "O5": "1 Te at 1.92 Å and 1 Mo at 1.95 Å (Te–O–Mo 151°)", "O6": "1 Mo at 1.73 Å and 2 Ag at 2.39 and 2.83 Å", "O7": "2 Mo at 1.92 and 1.97 Å (117° apart)", "O8": "1 Te at 1.86 Å, 1 Mo at 2.25 Å (Te–O–Mo 123°) and 2 Ag at 2.55 and 2.78 Å"}, "shortest_distances_of_other_pairs_Å": {"Mo–Mo": 3.32, "Ag–Mo": 3.8}, "lowest_mixture_of_other_formulas": [{"formula": "MoTe2O7", "space_group": "P2_1/c", "share_of_atoms": 0.486, "formation_energy_eV_per_atom": -1.471, "structure_is_from": "the Materials Project"}, {"formula": "Ag2Mo2O7", "space_group": "P2_1/c", "share_of_atoms": 0.382, "formation_energy_eV_per_atom": -1.599, "structure_is_from": "the Materials Project"}, {"formula": "Ag2MoTe4O12", "space_group": "C2/c", "share_of_atoms": 0.132, "formation_energy_eV_per_atom": -1.157, "structure_is_from": "the Materials Project"}], "energy_above_that_mixture_meV_per_atom": 8}, "measured": ["Measured at an unlisted temperature: a = 10.310 Å, b = 11.296 Å, c = 7.398 Å and β = 127.59° (Zhou et al., Dalton Transactions, 2009; COD 7001696). The relaxed volume is 0.4% larger. In the measured cell, the relaxed fractional coordinates put every atom within 0.08 Å of its measured place.", "Measured: band gap 2.85 eV.", "Measured: volume 14.22 Å³/atom (293 K, diffraction)."], "notes_on_the_results": {"notes": ["A learned potential took the relaxation's first steps, and DFT finished it. Its relaxation looked for no distortion of lower symmetry, except any that an order of spins or orbitals brings. A separate calculation of its harmonic phonons, in the same method, gave an imaginary mode. That may mean that the crystal would distort at 0 K. These values are for the structure as given.", "Through its 6 O, Ag1 shares edges with 2 Ag and 2 Te, and corners with 4 Mo and 2 Te. Through its 6 O, Ag2 shares edges with 2 Ag, and corners with 6 Mo and 2 Te. Through its 6 O, Mo1 shares edges with 2 Mo, and corners with 2 Ag and 2 Te. Through its 6 O, Mo2 shares an edge with 1 Mo, and corners with 4 Ag and 3 Te. Through its 4 O, Te1 shares corners with 2 Ag, 2 Mo and 2 Te (Te–O–Te 122°). Through its 3 O, Te2 shares an edge with 1 Ag, and corners with 1 Ag, 3 Mo and 1 Te (Te–O–Te 122°).", "The relaxed crystal is itself among the listed phases, one from the Materials Project, and the Materials Project or the COD lists a sample in its space group.", "No moments survive from a start with parallel spins.", "The band gap is indirect, from the zone-boundary point k = (0, 1, 0) to the zone-boundary point k = (1, 0, −0.5). The least direct gap lies at the zone-boundary point k = (1, 0, −0.5). Here k is in the reciprocal axes of the conventional cell."]}, "run_times": {"relaxation_and_ground_state": ["The learned potential PET-MAD, first guess at the structure, which DFT may not use (24 atoms): 15 s on 4 vCPUs (AMD EPYC).", "r²SCAN single point, 2 runs (24 atoms, 3×3×3 k-mesh): 17 s and 42 s (spin-polarised) on 4 vCPUs (AMD EPYC).", "r²SCAN single point (24 atoms, 5×5×5 k-mesh): 18 s on 16 vCPUs (AMD EPYC).", "r²SCAN relaxation (24 atoms, 3×3×3 k-mesh, 8 steps): 20 s on 16 vCPUs (AMD EPYC).", "r²SCAN single point with band energies, 2 runs (24 atoms, 3×3×3 k-mesh): 11 s (bands at 20 k-points) and 21 s (bands at 77 k-points) on 16 vCPUs (AMD EPYC).", "r²SCAN+SOC single point with band energies (24 atoms, 3×3×3 k-mesh, bands at 12 k-points): 27 s on 16 vCPUs (AMD EPYC).", "Together these used 31 vCPU-minutes."]}}